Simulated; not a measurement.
{"step": "Al(CH3CH(CH2)CH3)F2* → AlF2* + CH3CH(CH2)CH3*", "abbreviations": {"CH3CH(CH2)CH3": "isobutyl, C4H9"}, "face": "CoAl(110)", "about": "Part of a network of reactions for the thermal atomic layer deposition of CoAl on itself. The slab was cut from the crystal at rev-vdW-DF2's lattice (a = 2.839 Å), and is 6.2 Å thick, with its lowest 50% of atoms held and Al and Co outermost. It's the face that NiAl and RhAl have lowest in rev-vdW-DF2, and its surface energy is 5% above that of CoAl's own lowest, (210), at the middle of the film's range of chemical potentials. In rev-vdW-DF2's tests of this slab with Cl, CO and an adatom, a finer k-mesh than the energies' moved an energy of adsorption by up to 0.02 eV (0.8%), a wider cell (where the site was the same) by 0.006 eV (0.3%), and more held layers by 0.04 eV (1.9%), where the percentages are of those energies' mean size. The clean slab has no moment in rev-vdW-DF2, but r²SCAN+rVV10 has a magnetic state that is 41 meV an atom lower, which isn't used.", "method": "Plane-wave PAW DFT in our DFT code. rev-vdW-DF2 made the structures and vibrations, from starts that learned potentials proposed, and r²SCAN+rVV10, optB88-vdW and RPBE are single points on those structures. optB88-vdW is close kin to rev-vdW-DF2, so their agreement shows little, and RPBE has no dispersion, so it binds large fragments too weakly. A star marks what is adsorbed. Each fragment is alone in its cell on a clean face, where a film that grows is crowded and rough. Energies are electronic, with no zero-point energy unless they say so. The slab is Al32Co32, with its lowest 32 atoms held, in a cell of 0.91 nm² by 25 Å, with a dipole correction. Its k-mesh is 2×2 shifted for structures and 3×3 shifted for energies, which are extrapolated from a Gaussian smearing of 0.2 eV. Each energy had a search for lower electronic states. rev-vdW-DF2's also tested for a magnet, and the other methods have spin only where it found one. Wavenumbers are with the slab held still, so by the reduced mass the stretch of a bond to one of its atoms is too low, by up to about half where that atom is much the lighter. Reactants and products are each at their lowest found, and apart, from runs that aren't among those timed here. Free molecules and solids were relaxed in rev-vdW-DF2 too, in cells and meshes of their own, and each method has one cutoff for them and the slab. Atoms count as bonded within 1.22 times the sum of their covalent radii plus 0.1 Å, and hollows of different stacking aren't told apart.", "search": "The learned potential PET-MAD began 18 scans and 40 guesses with the bonds half made, and refined the lowest, which it also tried at 24 other places. Another learned potential climbed from 32 copies of the lowest tops. DFT tried 3 of the lowest paths, and a lower one may exist. Moves between sites and conformers are taken to be faster than the step. One calculator jumped between all these structures, which is the likely cause of any warning on its trajectory's energy.", "known_errors": ["Against 15 barriers of small molecules on Ru, Rh, Ir and NiAl, derived from measurements (three are those of functionals that match molecular beams, one of them RPBE), the mean absolute error was 0.41 eV (46% of the mean size) in rev-vdW-DF2, 0.50 (55%) in r²SCAN+rVV10, 0.35 (39%) in optB88-vdW and 0.16 (18%) in RPBE. On average rev-vdW-DF2 put the 7 from the gas 0.56 eV (77%) too low, the 5 splittings on the surface 0.29 eV (31%) too low and the 3 recombinations 0.28 eV (22%) too high. In rev-vdW-DF2, 29 differences between them of over 0.2 eV (0.87 on average) were 58% off, and 86% had the right sign. So rev-vdW-DF2 missed our pass mark (0.2 eV and 25%, with differences under 50% off and 85% right in sign). RPBE met it. Trends between faces are barely tested. No measured case had a halogen, a precursor or a large ligand, or was on Mo or a silicide.", "In all 26 whole reactions that were checked against tabulated enthalpies (of metal halides, carbonyls and RuO₄), all four methods put the way from the gaseous precursor to the film too far uphill, by a mean 1.6 to 1.9 eV a molecule (47% to 57% of the mean size). Their spread doesn't show this error, and how it's shared among the steps is unknown.", "A random 162 steps were searched again on PET-MAD alone, about three times as hard and from another seed. In rev-vdW-DF2 its top was over 0.1 eV lower (about 14% of a typical barrier) in 24, and that much higher in 11. Only 10 of the lower ones were converged saddles that lead to the products, and those were at most 0.5 eV lower.", "As a test of the program alone, VASP made r²SCAN+rVV10 single points on the same structures for 1099 steps of smaller fragments without spin. Its barriers differed from our DFT code's by a mean 0.004 eV (0.6% of their mean size), and by at most 0.03."], "outcome": "In DFT a rough band between a minimum of the reactants and one of the products showed no saddle above both, so the top is the highest minimum on it.", "top_above_the_reactants_eV": {"r²SCAN+rVV10": -0.1, "optB88-vdW": 0.29, "RPBE": 0.38}, "top_above_the_free_molecule_eV": {"r²SCAN+rVV10": -2.16, "optB88-vdW": -1.72, "RPBE": -0.35, "signs": "agree"}, "reaction_energy_eV": {"rev-vdW-DF2": -0.18, "r²SCAN+rVV10": -0.35, "optB88-vdW": 0.02, "RPBE": -0.1, "range": "0.37 eV, 228% of their mean size (0.37 eV without RPBE)", "signs": "too near zero to tell"}, "rates": {"about": "By transition-state theory, at kT/h over the highest in free energy of the top and the two sides, with no tunnelling, diffusion or count of equivalent paths. Where two fragments meet, a constant is per site, and is to be multiplied by both coverages. The adsorbate's atoms vibrate harmonically on a rigid slab, with imaginary modes and those under 50 cm⁻¹ raised to that, which understates the entropy of what is loosely bound.", "°C": [200, 300, 400], "forward": {"rev-vdW-DF2_zero_point_change_to_the_top_eV": -0.01, "rev-vdW-DF2_prefactor_over_the_top_at_300_°C_per_s": "2.3e+13", "log10_rate_constant_per_s": {"rev-vdW-DF2": [12.1, 12.4, 12.6], "r²SCAN+rVV10": [13.0, 13.1, 13.1], "optB88-vdW": [10.3, 10.9, 11.3], "RPBE": [9.3, 10.1, 10.6], "range": [3.7, 3.0, 2.5], "range_without_RPBE": [2.7, 2.2, 1.8]}}, "backward": {"rev-vdW-DF2_zero_point_change_to_the_top_eV": 0.03, "rev-vdW-DF2_prefactor_over_the_top_at_300_°C_per_s": "3.2e+12", "log10_rate_constant_per_s": {"rev-vdW-DF2": [8.9, 9.5, 10.0], "r²SCAN+rVV10": [8.0, 8.8, 9.3], "optB88-vdW": [9.2, 9.9, 10.3], "RPBE": [7.0, 8.0, 8.7], "range": [2.2, 1.9, 1.6], "range_without_RPBE": [1.2, 1.1, 1.0]}}, "from_the_gas": {"about": "Of an ideal gas that is trapped at every collision, and then either leaves or takes this step, on 15 sites a nm².", "collisions_per_site_and_s_at_10_Pa": [7300.0, 6600.0, 6100.0], "log10_chance_per_collision": {"rev-vdW-DF2": [0.0, 0.0, 0.0], "r²SCAN+rVV10": [0.0, 0.0, 0.0], "optB88-vdW": [0.0, 0.0, 0.0], "RPBE": [-1.6, -2.1, -2.4], "range": [1.6, 2.1, 2.4], "range_without_RPBE": [0.0, 0.0, 0.0]}}}, "in_rev-vdW-DF2": {"apart": {"Al(CH3CH(CH2)CH3)F2*": "Al to 2 Al and 1 Co; F to 1 Al (×2)", "AlF2*": "Al to 2 Al and 2 Co; F to 1 Al", "CH3CH(CH2)CH3*": "C to 1 Al and 2 Co"}, "along_the_path": {"before": {"eV_against_the_top_on_the_structures_mesh": 0.0, "parting_Al1–C2_Å": 2.76, "bonded": "Al to 2 Al and 2 Co; C to 1 Al and 1 Co; H to 1 Co; F to 1 Al"}, "top": {"eV_against_the_top_on_the_structures_mesh": 0.0, "parting_Al1–C2_Å": 2.76, "bonded": "Al to 2 Al and 2 Co; C to 1 Al and 1 Co; H to 1 Co; F to 1 Al"}, "after": {"eV_against_the_top_on_the_structures_mesh": -0.17, "parting_Al1–C2_Å": 3.67, "bonded": "Al to 2 Al and 1 Co; C to 1 Al and 2 Co; H to 1 Co (×2); C to 1 Co; F to 1 Al"}}, "at_the_top": {"bonds_to_the_slab_Å": {"Al1–Co(s)": [2.3, 2.61], "Al1–Al(s)": [2.69, 2.88], "C2–Co(s)": [2.14], "C2–Al(s)": [2.5], "H6–Co(s)": [1.72], "F16–Al(s)": [2.0]}, "own_bonds_Å": {"C2–C5": 1.54, "C5–H6": 1.16, "C5–C7": 1.53, "C5–C11": 1.53, "Al1–F15": 1.67, "Al1–F16": 1.8}, "bader_charge_e": -0.18, "bader_charges_e": {"Al1": 2.04, "C2": -0.33, "C5": 0.04, "C7": 0.01, "C11": 0.02, "F15": -0.88, "F16": -0.94}, "work_function_eV": {"clean": 5.0, "with_it": 4.89}, "d_band_centre_of_the_bonded_atoms_when_clean_eV": -0.72, "largest_move_of_a_slab_atom_Å": 0.25, "wavenumbers_cm-1": "42 65 81 84 98 126 157 172 180 193 218 221 247 298 315 375 405 529 534 600 796 802 835 921 937 1029 1049 1093 1157 1220 1256 1346 1369 1386 1408 1416 1424 1439 1449 2272 2768 2845 2913 2923 2972 2988 3000 3006", "structure_Å": "Al1 0.00 0.00 1.84; C2 -1.19 -2.49 1.91; H3 -1.01 -1.75 2.73; H4 -0.31 -3.15 2.07; C5 -2.43 -3.26 2.39; H6 -3.03 -3.81 1.56; C7 -3.44 -2.35 3.08; H8 -4.39 -2.88 3.29; H9 -3.69 -1.46 2.49; H10 -3.02 -2.01 4.04; C11 -2.04 -4.42 3.32; H12 -1.33 -5.11 2.82; H13 -2.92 -5.00 3.63; H14 -1.55 -4.02 4.22; F15 -0.58 0.46 3.34; F16 1.34 -1.18 2.07; Al(s) -1.96 0.93 -0.04; Al(s) 1.44 -1.45 0.10; Co(s) 0.51 0.92 -0.20; Co(s) -1.18 -1.46 0.03; Al(s) -0.24 -3.73 -0.05; Co(s) -2.77 -3.70 -0.14"}}, "notes": ["Another path has a saddle in rev-vdW-DF2, at +0.19 eV from this top.", "No barrier was sought between the gas and its adsorbed state.", "In r²SCAN+rVV10 the top lies below the reactants or the products, so the barrier is only the rise to the higher of those."], "run_times": ["a search for a fragment's poses with the learned potential PET-MAD (80 atoms): 697 s on 16 vCPUs (AMD EPYC).", "a search for a step's saddles with the learned potential PET-MAD (80 atoms): 2,400 s on 16 vCPUs (Intel Xeon).", "rev-vdW-DF2 search for a saddle and its ends in our DFT code, with the learned potential PET-MAD choosing the steps, 2 runs (80 atoms): 250 to 646 s each on 16 vCPUs (AMD EPYC).", "rev-vdW-DF2 relaxation of a slab in our DFT code (64 atoms): 17 s on 16 vCPUs (AMD EPYC).", "rev-vdW-DF2 single point on a slab in our DFT code, with a search for lower electronic states, 3 runs (64 to 80 atoms): 11 to 1,539 s each on 16 vCPUs (AMD EPYC, Intel Xeon).", "r²SCAN+rVV10 single point on a slab in our DFT code, with a search for lower electronic states, 2 runs (64 to 80 atoms): 66 to 93 s each on 16 vCPUs (AMD EPYC).", "optB88-vdW single point on a slab in our DFT code, with a search for lower electronic states, 2 runs (64 to 80 atoms): 23 to 111 s each on 16 vCPUs (AMD EPYC, Intel Xeon).", "RPBE single point on a slab in our DFT code, with a search for lower electronic states, 2 runs (64 to 80 atoms): 18 to 60 s each on 16 vCPUs (AMD EPYC, Intel Xeon).", "searches for saddles and their ends with a learned potential, and not DFT (80 atoms): 20 s on one shared H100.", "rev-vdW-DF2 force constants of an adsorbate by finite differences in our DFT code, 3 runs (80 atoms): 279 to 714 s each on 16 vCPUs (AMD EPYC, Intel Xeon)."]}